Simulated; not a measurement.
{"series": "P on Al's site in different crystals, at a charge of +2, as a scatterer of heat", "what_changes": "the host, in order of its own conductivity", "about": "These values are gathered from the members' own records, and the series may have further members that aren't given here. A pair of members is compared in the methods that have both. The methods disagree on it if two put it in opposite orders, each by more than any stated margin, and it's otherwise too close to tell if one is within that margin. Signs are counted likewise. A percentage is null where the mean size is within the margin. Agreement between methods doesn't show that they're right.", "quantities": [{"quantity": "the thermal resistivity that 1e20 defects per cm³ add at 300 K, in m K/kW", "methods_and_checks": ["Each value is from VASP's force constants in that method, our T-matrix for one defect, and phono3py's Boltzmann equation, with our own sum over the three lowest branches. HSE06 and PBEsol take part of their force constants from r²SCAN, so the three aren't independent. Scattering by free carriers is left out, and for dopants that give them the measured added resistivity is typically four times r²SCAN's. For other impurities r²SCAN's is typically off by a factor of 1.6, either way. Both missed our pass mark of 1.5. Defects nearly always lower the conductivity, so the tally of signs says little here."], "members": [{"member": "Al2O3", "r²SCAN": 3.19, "HSE06": 3.31, "PBEsol": 3.21}, {"member": "AlAs", "r²SCAN": 6.97, "HSE06": 6.82, "PBEsol": 7.32}, {"member": "AlN", "r²SCAN": 0.965, "HSE06": 0.988, "PBEsol": 1.1}], "agreement": {"all methods": {"on_each_member's_sign": {"agree": 3, "disagree": 0}, "on_each_pair's_order": {"agree": 3, "disagree": 0}}, "HSE06 against r²SCAN": {"on_each_member's_sign": {"agree": 3, "disagree": 0}, "on_each_pair's_order": {"agree": 3, "disagree": 0}, "mean_difference": -0.00233, "mean_absolute_difference_as_percent_of_the_mean_size": 2.6, "mean_absolute_difference_in_changes_between_members_as_percent_of_their_mean_size": 4.5}, "PBEsol against r²SCAN": {"on_each_member's_sign": {"agree": 3, "disagree": 0}, "on_each_pair's_order": {"agree": 3, "disagree": 0}, "mean_difference": 0.168, "mean_absolute_difference_as_percent_of_the_mean_size": 4.5, "mean_absolute_difference_in_changes_between_members_as_percent_of_their_mean_size": 5.5}}}, {"quantity": "the fall in the conductivity, as a mean over directions, at 300 K with 1e20 defects per cm³, in per cent", "methods_and_checks": ["Each value is from VASP's force constants in that method, our T-matrix for one defect, and phono3py's Boltzmann equation, with our own sum over the three lowest branches. HSE06 and PBEsol take part of their force constants from r²SCAN, so the three aren't independent. Scattering by free carriers is left out, and for dopants that give them the measured added resistivity is typically four times r²SCAN's. For other impurities r²SCAN's is typically off by a factor of 1.6, either way. Both missed our pass mark of 1.5. Defects nearly always lower the conductivity, so the tally of signs says little here."], "members": [{"member": "Al2O3", "r²SCAN": 11.0, "HSE06": 10.8, "PBEsol": 10.3}, {"member": "AlAs", "r²SCAN": 41.1, "HSE06": 40.4, "PBEsol": 34.1}, {"member": "AlN", "r²SCAN": 24.6, "HSE06": 24.8, "PBEsol": 25.3}], "agreement": {"margin": 1.0, "all methods": {"on_each_member's_sign": {"agree": 3, "disagree": 0}, "on_each_pair's_order": {"agree": 3, "disagree": 0}}, "HSE06 against r²SCAN": {"on_each_member's_sign": {"agree": 3, "disagree": 0}, "on_each_pair's_order": {"agree": 3, "disagree": 0}, "mean_difference": -0.233, "mean_absolute_difference_as_percent_of_the_mean_size": 1.4, "mean_absolute_difference_in_changes_between_members_as_percent_of_their_mean_size": 3.0}, "PBEsol against r²SCAN": {"on_each_member's_sign": {"agree": 3, "disagree": 0}, "on_each_pair's_order": {"agree": 3, "disagree": 0}, "mean_difference": -2.33, "mean_absolute_difference_as_percent_of_the_mean_size": 11.0, "mean_absolute_difference_in_changes_between_members_as_percent_of_their_mean_size": 25.6}}}, {"quantity": "the guest's mean stiffness against being moved alone, as a change in per cent from that of the atom that it replaces", "methods_and_checks": ["Each value is from VASP's force constants in that method, our T-matrix for one defect, and phono3py's Boltzmann equation, with our own sum over the three lowest branches. HSE06 and PBEsol take part of their force constants from r²SCAN, so the three aren't independent. Scattering by free carriers is left out, and for dopants that give them the measured added resistivity is typically four times r²SCAN's. For other impurities r²SCAN's is typically off by a factor of 1.6, either way. Both missed our pass mark of 1.5."], "members": [{"member": "Al2O3", "r²SCAN": 62.0, "HSE06": 76.0, "PBEsol": 67.0}, {"member": "AlAs", "r²SCAN": 13.0, "HSE06": 23.0, "PBEsol": 15.0}, {"member": "AlN", "r²SCAN": 78.0, "HSE06": 87.0, "PBEsol": 81.0}], "agreement": {"margin": 2.0, "all methods": {"on_each_member's_sign": {"agree": 3, "disagree": 0}, "on_each_pair's_order": {"agree": 3, "disagree": 0}}, "HSE06 against r²SCAN": {"on_each_member's_sign": {"agree": 3, "disagree": 0}, "on_each_pair's_order": {"agree": 3, "disagree": 0}, "mean_difference": 11.0, "mean_absolute_difference_as_percent_of_the_mean_size": 21.6, "mean_absolute_difference_in_changes_between_members_as_percent_of_their_mean_size": 7.7}, "PBEsol against r²SCAN": {"on_each_member's_sign": {"agree": 3, "disagree": 0}, "on_each_pair's_order": {"agree": 3, "disagree": 0}, "mean_difference": 3.33, "mean_absolute_difference_as_percent_of_the_mean_size": 6.5, "mean_absolute_difference_in_changes_between_members_as_percent_of_their_mean_size": 4.6}}}]}